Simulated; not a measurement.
{"formula": "CaCrFeP2", "space_group": "I-4m2", "property": "band gap", "method": {"name": "HSE06, without phonons or spin–orbit coupling", "program": "dft", "known_error": "In our tests HSE06 closed several narrow gaps, of up to 0.3 eV, and an optical one of 0.75 eV. A zero can also be false where the real crystal has a lower symmetry."}, "notes": ["The run keeps the crystal's symmetry, so it could miss a gap that needs orbitals or charges to order.", "The remaining notes are on the crystal's structure and ground state.", "r²SCAN puts the magnetic metals Cr, Fe and Co too low in energy beside many of their compounds, so one that has been made can seem unstable, most of all where that element is among its competing phases.", "r²SCAN can give a metal moments that are too large, or that the real one lacks, and can choose the wrong order."], "values": {"band_gap_eV": 0.0}, "structure": {"cell": {"a": 3.928, "c": 10.682}, "sites": [["Ca", "2a", 0, 0, 0], ["Cr", "2c", 0, 0.5, 0.25], ["Fe", "2d", 0, 0.5, 0.75], ["P", "4e", 0, 0, 0.3647]], "relaxed_in": "r²SCAN", "starting_structure": "a calculated one from the Alexandria database"}, "ground_state": {"method": "r²SCAN", "program": "dft", "energy_above_hull_meV_per_atom": 74, "band_gap_eV": 0.0, "magnetic_order": "antiferromagnetic"}, "run_times": {"this_property": ["HSE06 single point with band energies (10 atoms, 147 k-points, bands at 5 k-points, spin-polarised): 56 s on 16 vCPUs (AMD EPYC).", "HSE06 single point (10 atoms, 147 k-points, spin-polarised): 32 s on 16 vCPUs (AMD EPYC).", "Together these used 23 vCPU-minutes."]}}